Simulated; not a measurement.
{"formula": "Tl3Bi2I9", "space_group": "P2_1/c", "property": "relaxed structure and formation energy", "method": {"name": "r²SCAN+rVV10", "program": "dft"}, "notes": ["A learned potential took the relaxation's first steps, and DFT finished it. No distortion of lower symmetry was looked for, except any that an order of spins or orbitals brings, so the crystal may be unstable against one.", "The values with spin–orbit coupling rest on a further run, with no atom moved. All the others leave it out. In our tests on four compounds of Pb, formation energies lay 0.12 eV per atom below measured enthalpies on average without the coupling, and 0.03 below with it.", "The hull is built from a list of measured and predicted phases of these elements, in the same method. Most of those were relaxed by a learned potential and then loosely by DFT, which in a few left the potential's cell as it was.", "Without spin–orbit coupling, which lowers free atoms of Tl, Pb, Bi and Po, the cohesive energy is too high.", "A label such as Tl1 counts that element's sites, in the structure's order.", "The formation energy is relative to hcp Tl, rhombohedral Bi and solid I₂.", "Our list of phases has no other structure of this formula, so none was compared.", "Without spin–orbit coupling, the gap in r²SCAN+rVV10 of a compound of Pb, Bi or Po can be far wider than the real one, as it is in PbTe and Bi₂Te₃.", "With spin–orbit coupling a gap in r²SCAN+rVV10 is usually too narrow, so it needn't be nearer the real one than the gap without."], "caution": "Some of these results are doubtful; see the notes after them.", "values": {"formation_energy_eV_per_atom": -0.609, "energy_above_hull_meV_per_atom": 2, "cohesive_energy_eV_per_atom": 2.41, "band_gap_eV": 2.42, "gap_is_direct": false, "least_direct_gap_eV": 2.47, "density_g_per_cm3": 6.27, "volume_Å3_per_atom": 41.1, "magnetic_order": "none", "formation_energy_with_spin_orbit_eV_per_atom": -0.528, "band_gap_with_spin_orbit_eV": 1.51, "least_direct_gap_with_spin_orbit_eV": 1.55, "dimensions_of_bonding": 3, "is_polar": false, "nearest_neighbours_Å": {"Bi–I": 2.95, "Tl–I": 3.45}, "neighbours": {"Tl1": "8 I at 3.49 to 4.01 Å [1 more I at 4.45 Å]", "Tl2 and Tl3": "8 I at 3.45 to 3.93 Å [more I from 4.50 Å]", "Bi1 and Bi2": "6 I at 2.95 to 3.29 Å [BiI₆ octahedron, uneven bonds, angles 81 to 96°]", "I1 and I9": "2 Bi at 3.23 to 3.29 Å and 3 Tl at 3.49 to 4.01 Å", "I2 and I8": "1 Bi at 2.96 to 2.98 Å and 2 Tl at 3.45 to 3.51 Å", "I3, I4, I6 and I7": "1 Bi at 2.95 to 2.98 Å and 3 Tl at 3.49 to 3.93 Å", "I5": "2 Bi at 3.18 and 3.22 Å and 2 Tl at 3.45 and 3.50 Å"}, "lowest_mixture_of_other_formulas": [{"formula": "Tl3BiI6", "space_group": "P2_1/c", "share_of_atoms": 0.714, "formation_energy_eV_per_atom": -0.651, "structure_is_from": "the Materials Project"}, {"formula": "BiI3", "space_group": "R-3", "share_of_atoms": 0.286, "formation_energy_eV_per_atom": -0.513, "structure_is_from": "the Materials Project"}], "energy_above_that_mixture_meV_per_atom": 2}, "structure": {"cell": {"a": 14.367, "b": 7.67, "c": 24.528, "beta": 121.63}, "sites": [["Tl", "4e", 0.0151, 0.0458, 0.385], ["Tl", "4e", 0.3281, 0.5522, 0.7888], ["Tl", "4e", 0.3449, 0.0462, 0.0462], ["Bi", "4e", 0.174, 0.4969, 0.3422], ["Bi", "4e", 0.3259, 0.5187, 0.1571], ["I", "4e", 0.0663, 0.6637, 0.7531], ["I", "4e", 0.094, 0.6095, 0.4268], ["I", "4e", 0.1434, 0.1721, 0.547], ["I", "4e", 0.1929, 0.6615, 0.6231], ["I", "4e", 0.2275, 0.1367, 0.7386], ["I", "4e", 0.2713, 0.1663, 0.4132], ["I", "4e", 0.3891, 0.6726, 0.421], ["I", "4e", 0.4314, 0.6151, 0.0852], ["I", "4e", 0.4737, 0.1615, 0.2084]], "relaxed_in": "r²SCAN+rVV10", "before_relaxation": {"source": "a calculated one from the Materials Project", "space_group": "P2_1/c", "cell": {"a": 14.803, "b": 8.089, "c": 25.265, "beta": 122.73}, "sites": [["Tl", "4e", 0.0192, 0.0395, 0.3848], ["Tl", "4e", 0.3247, 0.5428, 0.786], ["Tl", "4e", 0.3477, 0.0377, 0.0481], ["Bi", "4e", 0.1725, 0.5025, 0.3401], ["Bi", "4e", 0.3266, 0.5151, 0.1594], ["I", "4e", 0.0638, 0.6729, 0.7517], ["I", "4e", 0.0976, 0.6097, 0.424], ["I", "4e", 0.1513, 0.1776, 0.551], ["I", "4e", 0.1929, 0.6806, 0.6241], ["I", "4e", 0.2289, 0.1269, 0.7398], ["I", "4e", 0.2688, 0.1893, 0.4129], ["I", "4e", 0.3814, 0.6817, 0.4168], ["I", "4e", 0.4279, 0.6115, 0.0889], ["I", "4e", 0.4763, 0.1782, 0.2095]]}}, "notes_on_the_results": {"notes": ["Through its 8 I, Tl1 shares faces with 2 Bi, edges with 4 Tl and 2 Bi, and corners with 6 Tl and 1 Bi. Through its 8 I, Tl2 shares a face with 1 Bi, edges with 4 Tl and 4 Bi, and corners with 6 Tl and 1 Bi. Through its 8 I, Tl3 shares a face with 1 Bi, edges with 4 Tl and 2 Bi, and corners with 6 Tl and 2 Bi. Through its 6 I, each Bi shares faces with 2 Tl, edges with 4 Tl, and corners with 2 Tl and 3 Bi (Bi–I–Bi 137 to 138°).", "The relaxed crystal is itself among the listed phases, one from the Materials Project, and the Materials Project or the COD lists a sample in its space group.", "No moments survive from a start with parallel spins.", "The band gap is indirect, from the zone-boundary point k = (0.5, 0, 0) to Γ. At their nearest, the two edges' k-points lie 0.26 Å⁻¹ apart. The least direct gap lies at a point near k = (0.08, 0, −0.31). Here k is in the reciprocal axes of the conventional cell.", "Its band edges weren't searched for again with spin–orbit coupling, so its gap with that may be too wide."], "on_the_method": {"known_error": "On compounds with a large volume per atom in our tests, it missed measured formation enthalpies by 0.06 eV per atom and volumes by 1.7% on average. Its competing phases and elements may have used any of our builds. Put on one zero, their energies agreed within 0.13 meV per atom in nine of ten, but about one magnetic run in fifty ended in another state."}}, "run_times": {"relaxation_and_ground_state": ["The learned potential PET-MAD, first guess at the structure, which DFT may not use (56 atoms): 15 s on 4 vCPUs (AMD EPYC).", "r²SCAN+rVV10 single point, 2 runs (56 atoms): 15 s (4 k-points) and 88 s (6 k-points, spin-polarised) on 16 vCPUs (Intel Xeon).", "r²SCAN+rVV10 relaxation, 2 runs (56 atoms): 73 s (24 k-points, 2 steps) and 1.7 min (6 k-points, 8 steps) on 16 vCPUs (Intel Xeon).", "r²SCAN+rVV10 single point with band energies, 3 runs (56 atoms, 6 k-points): from 84 s (bands at 25 k-points) to 3.1 min (bands at 38 k-points) on 16 vCPUs (Intel Xeon), summing to 6.8 min.", "r²SCAN+rVV10+SOC single point with band energies (56 atoms, 4 k-points, bands at 12 k-points): 4.7 min on 16 vCPUs (Intel Xeon).", "Together these used 4.3 vCPU-hours."]}}